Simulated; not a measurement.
{"formula": "Pb2(SO4)F2", "space_group": "C2/c", "property": "point defect", "of": {"defect": "F vacancy"}, "method": {"name": "DD-RSH-CAM supercell at one k-point, with the atoms held where r²SCAN left them after a search in PBEsol, and corrected for its size", "program": "VASP 6.6.1, with our DFT code for the band gap and the permittivities, and pydefect 0.10.1 for the correction", "known_error": "Seven anion vacancies' levels were 0.2 eV from measured ones on average."}, "notes": ["Charges from +1 to −3 were calculated, in a supercell of 54 atoms whose images lie 9.6 Å apart. There, at one mean-value k-point, away from Γ, VASP relaxed 13 defect structures with PBEsol, and then, with r²SCAN, the best at each charge that the defect held. A relaxation stops, often at its first step in the second functional, once it is predicted to gain under 4 meV more in the first or 8 meV in the second, and that gain is counted. One that runs out of steps may have up to 50 meV left. The size correction (after Kumagai and Oba) uses a static permittivity of 20 to 40 by axis.", "A charge more negative than −1 would be unusual for this defect, and isn't counted.", "In our tests on nine oxides of Zn, Cd or main-group metals, DD-RSH-CAM's gap was always wider than the measured one, by 0.7 eV on average. So this gap may be too wide, and levels may lie nearer one edge or both than is given.", "The remaining notes are on the crystal's structure and ground state.", "The gap in r²SCAN is typically 20 to 30% too narrow, by our tests.", "With spin–orbit coupling a gap in r²SCAN is usually too narrow, so it needn't be nearer the real one than the gap without."], "caution": "Some of these results are doubtful; see the notes after them.", "structure": {"cell": {"a": 14.317, "b": 4.434, "c": 8.643, "beta": 107.91}, "sites": [["Pb", "8f", 0.155, -0.0118, 0.0765], ["S", "4e", 0, 0.5463, 0.25], ["O", "8f", -0.0054, 0.2562, 0.6077], ["O", "8f", 0.0899, 0.3609, 0.2874], ["F", "8f", 0.2471, 0.4677, 0.1209]], "relaxed_in": "r²SCAN", "starting_structure": "a measured one from the Crystallography Open Database"}, "values": {"host_band_gap_eV": 6.51, "stable_charges": [1, -1], "further_charges_may_be_stable": true, "transition_levels": [{"charges": "+1/-1", "above_valence_band_eV": 4.36, "below_conduction_band_eV": 2.15}]}, "ground_state": {"method": "r²SCAN", "program": "our DFT code", "energy_above_hull_meV_per_atom": 0, "magnetic_order": "none"}, "notes_on_the_results": {"notes": ["VASP then ran DD-RSH-CAM on five of the defect's structures and on the perfect cell, with the atoms held. Those are the states that were stable in r²SCAN or might become so, and the hybrid hasn't tested any other charge. The valence-band top is the perfect cell's highest level, moved by r²SCAN's step from its k-point to the true top, and the gap of 6.5 eV is DD-RSH-CAM's by our DFT code. These values leave out spin–orbit coupling, which narrows the ground state's gap by 0.52 eV. DD-RSH-CAM's share of exact exchange falls from 100% at short range to 28% at long range, which is the inverse of the crystal's electronic permittivity, and is half way between at 0.4 Å.", "The study in r²SCAN has these doubts. At a charge of −3, but for the move of the conduction-band bottom to HSE06's, electrons are bound hardly more deeply than in the perfect crystal, if at all, and may lie on the host. So that charge isn't counted. Whether a charge more negative than −1 is stable isn't known, since that turns on an energy that this method can't give. The hybrid ran only on its structures, so a level beside a charge of −3 isn't settled here either.", "As the Fermi level rises through the gap, the defect's charge seems to go from +1 to −1, then −3. (+1/−1) lies 4.36 eV above the valence-band top and 2.15 eV below the conduction-band bottom. It takes more than one electron at once (negative U), and there the charge 0 lies 0.22 eV higher. (−1/−3) isn't settled, and came out 5.20 eV above the valence-band top and 1.31 eV below the conduction-band bottom. It takes more than one electron at once (negative U), and there the charge −2 lies 0.13 eV higher.", "Counting from the valence-band top, the study from r²SCAN's energies, in HSE06's gap of 5.1 eV, has (+1/−1) at 3.33 eV; (−1/−3) at 4.26 eV. That puts (+1/−1) 1.73 eV and (−1/−3) 0.79 eV below HSE06's conduction-band bottom. Not all of that study's levels are settled.", "At a charge of +1, its 4 nearest Pb (at first 2.47 to 2.63 Å away) move about 0.15 Å outwards, its nearest O (at first 2.82 Å away) moves about 0.05 Å inwards, and its nearest F (at first 2.87 Å away) moves about 0.05 Å inwards. At a charge of −1, its 4 nearest Pb (at first 2.47 to 2.63 Å away) move by up to 0.4 Å inwards, its nearest O (at first 2.82 Å away) moves by under 0.05 Å on average, and its nearest F (at first 2.87 Å away) moves about 0.1 Å outwards. At a charge of −3, its 4 nearest Pb (at first 2.47 to 2.63 Å away) move by 0.1 to 0.8 Å inwards, its nearest O (at first 2.82 Å away) moves about 0.1 Å outwards, and its nearest F (at first 2.87 Å away) moves about 0.1 Å outwards.", "At a charge of −3 the defect has more electrons than its kind usually holds. The extra electrons may be trapped on the host's atoms beside it, and no run shows whether they would be lower if trapped far away."]}, "run_times": {"this_property": ["Our DFT code, r²SCAN DFPT permittivity and Born charges with their ground state (18 atoms, 36 k-points, further k-points of its own for the field's response): 12 s on 16 vCPUs (AMD EPYC).", "Our DFT code, RPA@r²SCAN dielectric matrix at one q-point with its ground state (18 atoms, 3 k-points, 1,089 empty bands, 150 eV screening cutoff): 20 s on 16 vCPUs (AMD EPYC).", "Our DFT code, DD-RSH-CAM single point (18 atoms, 30 k-points): 55 s on 16 vCPUs (AMD EPYC).", "Our DFT code, DD-RSH-CAM's screened stand-in single point with band energies (18 atoms, 30 k-points, bands at 3 k-points): 90 s on 16 vCPUs (AMD EPYC).", "Our DFT code, r²SCAN single point (18 atoms, 36 k-points): 10 s on 4 vCPUs (AMD EPYC).", "Our DFT code, r²SCAN single point (18 atoms, 144 k-points): 8 s on 16 vCPUs (AMD EPYC).", "Our DFT code, HSE06 single point with band energies (18 atoms, 30 k-points, bands at 3 k-points): 94 s on 16 vCPUs (AMD EPYC).", "Our DFT code, r²SCAN single point with band energies (18 atoms, 80 k-points, bands at 4 k-points): 16 s on 4 vCPUs (AMD EPYC).", "Our DFT code, r²SCAN DFPT Γ-point phonons, permittivity and Born charges with their ground state (18 atoms, 36 k-points, further k-points of its own for the field's response): 27 s on 16 vCPUs (AMD EPYC).", "pydefect, finite-size charge corrections, 18 runs: 2 to 4 s each on 4 vCPUs, summing to 43 s.", "Its runs, timed or not, include those on the perfect crystal, and the semilocal search for the defect's structures."]}}